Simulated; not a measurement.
{"what": "The least recoil energy that knocks Cl off a surface, as in sputtering and in the ion step of plasma atomic layer etching", "surface": "Si₀.₅Ge₀.₅(100)-(2×1), with one H on each dimer atom, then modified (added HCl: 2 in the cell, or 1.6 per nm²)", "kick": "It's given to the Cl atom, along the outward normal.", "series": "Other records change the material, its ending, the modifier, its coverage, the kicked atoms or the angle.", "method": "Born–Oppenheimer molecular dynamics in plane-wave PAW DFT, with r²SCAN in VASP, a cutoff of 400 eV and no dipole correction. It has a shifted 2×2 mesh, Gaussian smearing of 0.08 eV, whose free energy it follows, and the PAW files Cl, Ge, H and Si.", "search": "The kicked atoms are given one common velocity, and the rest start still, at 0 K. Velocity Verlet moves them on VASP's forces, with no thermostat and a time step that keeps each move under about 0.1 Å. As bonds stretch, the electrons are solved again from spin-polarised starts, and a lower state is taken. A trial near the threshold then goes back to about where that state became the lower. The energy that it still gains is added to the outward motion of the kicked atoms and their ligands. A trial ends once the leading atom has turned back, or has come clear, with whatever it carries, by 2.5 Å more than the covalent radii's sum and at least 4 Å, or by 0.8 Å less once it's over the whole slab and pulled by under 0.2 eV/Å. One that does neither in 1.6 ps or 700 steps, or that nears the slab's next image, counts as not leaving. One that is clear counts as leaving if it has energy to spare. That is its kinetic energy along the normal, less the binding that remains and the numerical drift of the total energy, of which a hot molecule, or one with atoms that weren't kicked, is charged only its rise's share. The binding comes from the slab and the fragment calculated apart, each neutral and as it stands. Kicks are tried until one that takes it off and one that doesn't lie within 6%. That assumes that a stronger kick never does less, which can fail where the atom runs into others or can take them with it. Where that seemed likely, a weaker kick was tried too.", "limits": "This is one site and one direction, and counts only the first flight. What leaves is taken to be neutral, and the electrons stay in their lowest state that was found. Their total spin is free to change, which a real flight may be too quick for, and would then cost more. There are no vibrations, which would spread the threshold, and no spin–orbit coupling, which would lower it for a heavy open-shell atom. It isn't the ion energy at which sputtering begins, since an ion passes on only part of its energy, and that has to be turned outwards.", "check_against_measurements": "Three thresholds in r²SCAN were checked against electron-beam damage. A threshold's largest part is the energy to free an atom, which was checked by 24 elements' cohesive energies, without zero-point or spin–orbit terms. In r²SCAN those are a mean of 0.36 eV (6%) off, and the differences between elements 0.51 eV (25%), of which 94% have the right sign. The three thresholds meet the marks that were set beforehand, and those differences miss theirs, of 20%. Neither check has a surface of this sort, so it's unchecked.", "slab": "Cl₂Ge₂₈H₂₆Si₂₈, over 122 Å². The slab was cut from the bulk crystal, with 7 atomic layers and an H-capped back. The lowest 2 layers and their H are held. Of the surface before its modification: The alloy is one random arrangement, with each layer half Ge and every dimer Si–Ge, whereas Ge gathers at a real face. The modified layer is the lowest, in r²SCAN+rVV10 in our DFT code, of those that learned potentials proposed after 4,022 trial structures. A plasma leaves a layer that is less ordered, and often thicker. Its lattice is r²SCAN+rVV10's, from our DFT code. Its free atoms were relaxed in r²SCAN in VASP, to a largest force of 0.04 eV/Å.", "threshold_in_r²SCAN": {"eV": 4.83, "between_eV": [4.677, 4.934], "found": "where the spare energy vanishes, by interpolation", "the_Cl_leaves_just_above_it_as": "Cl", "ratio_to_the_frozen_removal_energy": 1.17}, "the_kicked_atoms": {"about": "In r²SCAN, before the kick. Bonds are judged by distance, up to 1.25 times the covalent radii's sum, but none is counted between a compound's cations, and only one for an H on a non-metal. Bader's charges scatter by about 0.1 e between like atoms, and divide a bond between the host's own atoms unreliably.", "kicked_mass_Da": 35.5, "depth_of_the_Cl_under_the_highest_atom_Å": 0.0, "bonds_to_the_rest_Å": {"Cl–Si": [2.07]}, "Bader_charges_e": {"the_kicked_Cl": -0.76, "mean_of_the_atoms_that_hold_it": {"Si": 0.94}}, "the_slab's_gap_on_these_k_points_eV": 1.73}, "frozen_removal_energy": {"about": "The energy to take the kicked atoms far away with every atom frozen, theirs and the slab's, as single points on the r²SCAN structure. The slab and the free atoms are each neutral, and each the lowest that a few starting spins led to. The other methods start from r²SCAN's electronic states, and only rVV10 has long-range dispersion. Nothing relaxes, so it's more than a desorption energy.", "eV": {"r²SCAN": 4.13, "r²SCAN+rVV10": 4.23, "PBEsol": 4.41, "RPBE": 3.87, "HSE06": 4.14}, "the_methods": "agree that it costs energy", "spread_eV": 0.54, "spread_%_of_r²SCAN's": 12.9, "moments_in_r²SCAN_μB": {"free Cl": 1, "the slab that is left": 1.0}}, "trials_in_r²SCAN": [{"kick_eV": 4.677, "outcome": "Cl comes clear, but would fall back", "after_fs": 109, "steps_calculated": 51, "highest_rise_Å": 2.79, "kinetic_energy_along_the_normal_eV": 0.3, "binding_that_remains_eV": 0.48, "spare_eV": -0.21, "gained_by_changes_of_spin_state_eV": 0.02, "drift_of_the_total_energy_%_of_the_kick": 0.7}, {"kick_eV": 4.934, "outcome": "Cl leaves", "after_fs": 97, "steps_calculated": 46, "highest_rise_Å": 2.88, "kinetic_energy_along_the_normal_eV": 0.6, "binding_that_remains_eV": 0.42, "spare_eV": 0.15, "gained_by_changes_of_spin_state_eV": 0.02, "drift_of_the_total_energy_%_of_the_kick": 0.6}, {"kick_eV": 6.085, "outcome": "Cl leaves", "after_fs": 70, "steps_calculated": 35, "highest_rise_Å": 2.89, "kinetic_energy_along_the_normal_eV": 1.93, "binding_that_remains_eV": 0.4, "spare_eV": 1.5, "gained_by_changes_of_spin_state_eV": 0.01, "drift_of_the_total_energy_%_of_the_kick": 0.6}], "the_slowest_flight_that_left": {"about": "In r²SCAN, after the kick of 4.934 eV. The rise, the kinetic energy and the pull are along the normal, for the centre of mass of the kicked atoms with any ligands that hung on them, less any that have broken away. Their moment is that within the PAW spheres, which hold only part of it.", "columns": ["fs", "rise_Å", "kinetic_energy_eV", "the_cell's_potential_energy_eV", "pull_back_eV_per_Å", "moment_μB"], "rows": [[10.24, 0.51, 4.03, 0.88, 2.53, 0.0], [22.65, 1.04, 2.74, 2.02, 2.24, 0.0], [38.05, 1.57, 1.69, 3.02, 1.73, 0.0], [55.65, 2.04, 1.03, 3.74, 1.01, 0.33], [77.65, 2.51, 0.71, 3.88, 0.4, 0.43]], "hardest_pull_eV_per_Å": 2.53, "at_a_rise_of_Å": 0.6, "as_Cl_comes_clear": {"angle_from_the_normal_deg": 14, "kinetic_energy_of_its_sideways_motion_eV": 0.04, "kinetic_energy_of_the_slab_eV": 0.37, "largest_move_of_an_atom_of_the_slab_Å": 0.24}}, "least_energy_of_a_particle_that_could_give_the_kick": {"about": "By the kinematics of one elastic head-on collision, from the r²SCAN threshold. They hold only for one direct hit from behind the atom, as by an electron that has crossed a thin foil, and aren't thresholds for a plasma's ions.", "an_ion_eV": {"He": 13.2, "Ne": 5.22, "Ar": 4.85, "Kr": 5.78, "Xe": 7.21}, "an_electron_keV": 72.8}, "tests_of_the_method": {"The frozen removal energy in r²SCAN on a Γ-centred 3×3 mesh": {"eV": 4.13, "difference_eV": 0.0, "difference_%": 0.0}, "The frozen removal energy in r²SCAN with harder or semicore PAW files at 600 eV": {"eV": 4.18, "difference_eV": 0.05, "difference_%": 1.1}}, "structure": {"about": "In Å, with atoms counted from 0.", "cell": [[11.067, 0.0, 0.0], [0.0, 11.067, 0.0], [0.0, 0.0, 25.1]], "symbols": ["Si", "Si", "Ge", "Si", "Ge", "Si", "Ge", "Ge", "Ge", "Si", "Ge", "Si", "Si", "Si", "Ge", "Ge", "H", "H", "H", "H", "H", "H", "H", "H", "H", "H", "H", "H", "H", "H", "H", "H", "Si", "Ge", "Ge", "Si", "Ge", "Si", "Si", "Ge", "Si", "Ge", "Si", "Ge", "Si", "Ge", "Ge", "Si", "Ge", "Si", "Si", "Ge", "Si", "Ge", "Ge", "Si", "Ge", "Si", "Si", "Ge", "Ge", "Ge", "Si", "Si", "Si", "Ge", "Si", "Ge", "Si", "Ge", "Si", "Ge", "H", "H", "H", "H", "H", "H", "H", "H", "H", "Cl", "H", "Cl"], "positions": [[8.3, 5.533, 2.959], [0.0, 8.3, 2.959], [8.3, 0.0, 2.959], [0.0, 2.767, 2.959], [2.767, 5.533, 2.959], [5.533, 8.3, 2.959], [2.767, 0.0, 2.959], [5.533, 2.767, 2.959], [9.683, 4.15, 4.343], [1.383, 6.917, 4.343], [9.683, 9.683, 4.343], [1.383, 1.383, 4.343], [4.15, 4.15, 4.343], [6.917, 6.917, 4.343], [4.15, 9.683, 4.343], [6.917, 1.383, 4.343], [7.483, 4.721, 2.046], [9.133, 6.326, 2.044], [0.831, 9.102, 2.049], [10.237, 7.505, 2.044], [7.467, 10.225, 2.018], [9.121, 0.841, 2.006], [10.257, 1.954, 2.036], [0.807, 3.582, 2.037], [3.584, 6.371, 2.0], [1.93, 4.685, 2.029], [6.342, 9.119, 2.042], [4.724, 7.488, 2.036], [1.928, 10.234, 2.017], [3.598, 0.842, 2.015], [6.372, 3.599, 2.017], [4.704, 1.916, 2.021], [0.049, 5.53, 5.699], [2.747, 8.297, 5.746], [11.084, 0.041, 5.763], [2.728, 2.791, 5.673], [5.541, 5.517, 5.719], [8.274, 8.293, 5.679], [5.531, 11.053, 5.716], [8.313, 2.749, 5.781], [1.367, 4.13, 7.085], [4.162, 6.917, 7.177], [1.429, 9.734, 7.109], [4.085, 1.355, 7.037], [6.911, 4.141, 7.098], [9.69, 6.928, 7.026], [6.908, 9.66, 7.117], [9.713, 1.405, 7.179], [2.73, 5.488, 8.548], [5.558, 8.285, 8.57], [2.765, 11.057, 8.511], [5.497, 2.732, 8.429], [8.278, 5.542, 8.357], [11.097, 8.372, 8.433], [8.34, 11.059, 8.552], [0.018, 2.785, 8.498], [4.192, 4.113, 9.95], [6.983, 6.843, 9.826], [4.173, 9.699, 9.853], [6.876, 1.397, 9.919], [9.645, 4.231, 9.835], [1.328, 6.947, 9.924], [9.732, 9.654, 9.903], [1.363, 1.369, 9.832], [6.088, 5.058, 11.089], [8.782, 7.803, 11.1], [5.622, -0.146, 11.226], [7.799, 3.3, 11.135], [10.513, 6.071, 11.107], [2.888, 8.249, 11.25], [-0.124, 11.203, 11.175], [2.63, 2.803, 11.27], [8.175, 3.0, 12.599], [3.858, 7.253, 11.91], [4.914, 0.511, 12.351], [-1.109, 12.174, 11.73], [2.177, 9.019, 12.374], [8.39, 8.122, 12.555], [0.587, 10.59, 12.324], [3.296, 2.031, 12.419], [6.595, -1.113, 11.806], [5.723, 5.546, 13.075], [1.647, 3.811, 11.893], [10.888, 5.603, 13.093]], "held_atoms": [0, 1, 2, 3, 4, 5, 6, 7, 8, 9, 10, 11, 12, 13, 14, 15, 16, 17, 18, 19, 20, 21, 22, 23, 24, 25, 26, 27, 28, 29, 30, 31], "kicked_atoms": [83], "direction_of_the_kick": [0, 0, 1], "moves_of_over_0.2_Å_by_the_end_of_the_trial_at_4.934_eV": {"Ge 60": [0.09, 0.07, 0.21], "Ge 61": [-0.06, -0.08, 0.2], "Si 68": [0.01, 0.0, 0.21], "Cl 83": [-0.21, 0.25, 2.88]}}, "run_times": ["r²SCAN relaxation in VASP (84 atoms): 218 s on 32 vCPUs (AMD EPYC).", "single point in VASP (r²SCAN), 9 runs (83 to 84 atoms): 76 to 1,475 s each on 32 vCPUs (AMD EPYC, Intel Xeon).", "single points of a free atom or molecule in VASP, in several spin states (r²SCAN), 2 runs (1 atoms): 31 to 45 s each on 16 vCPUs (AMD EPYC).", "a leg of a r²SCAN trajectory in VASP, 3 runs (84 atoms): 3,780 to 4,442 s each on 32 vCPUs (AMD EPYC).", "single points in VASP (r²SCAN, r²SCAN+rVV10, PBEsol, RPBE), 2 runs (83 to 84 atoms): 129 to 274 s each on 32 vCPUs (AMD EPYC, Intel Xeon).", "single points of a free atom or molecule in VASP, in several spin states (r²SCAN, r²SCAN+rVV10, PBEsol, RPBE) (1 atoms): 41 s on 16 vCPUs (AMD EPYC).", "r²SCAN single point in VASP, with Bader's charges by critic2 (84 atoms): 147 s on 32 vCPUs (Intel Xeon).", "single points in VASP (r²SCAN, HSE06), 2 runs (83 to 84 atoms): 1,269 to 1,620 s each on 32 vCPUs (Intel Xeon).", "single points of a free atom or molecule in VASP, in several spin states (r²SCAN, HSE06) (1 atoms): 42 s on 16 vCPUs (Intel Xeon)."]}